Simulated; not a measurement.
{"material": "amorphous Ge₂₀Ag₁₁Se₄₇S₂₂", "nominal_atomic_percent": {"Ag": 11.0, "Ge": 20.0, "S": 22.0, "Se": 47.0}, "how_its_cells_were_made": "The learned potential PET-MAD-S 1.6 cooled 6 melts of about 99 atoms (starting temperature 1200 to 1400 K) at 13 to 15 K/ps, under 1 GPa and with its pressure corrected to DFT's, to 45% of their starting temperature, and then to 300 K in a few ps. VASP, in r²SCAN+rVV10 without spin, then relaxed each glass's atoms and volume at 0 K. The melts were cooled under a load, which was chosen to bring six trial glasses near their measured densities. So fast a quench leaves more disorder than a real glass has, and the composition may really crystallise or unmix.", "cell": "Number 4 of 6. One cell's values scatter about the glass's.", "atoms_in_the_cell": {"Ag": 12, "Ge": 20, "S": 22, "Se": 47}, "structure": {"method": "A learned potential's quench, last relaxed in r²SCAN+rVV10 by our DFT code.", "cubic_cell_side_angstrom": 13.974, "positions_angstrom": {"Ag": [[12.16, 8.93, 9.09], [9.43, 2.65, 4.65], [2.06, 3.18, 10.82], [1.48, 11.01, 2.66], [7.54, 4.55, 3.43], [8.45, 10.33, 0.64], [7.6, 8.18, 9.98], [4.85, 0.94, 9.52], [11.76, 5.19, 12.97], [0.17, 5.4, 10.57], [9.62, 7.5, 1.53], [6.05, 5.02, 9.79]], "Ge": [[7.4, 7.4, 4.83], [11.03, 1.06, 13.49], [10.11, 6.38, 9.75], [8.76, 13.59, 8.57], [12.86, 5.62, 7.33], [4.7, 9.62, 1.37], [13.5, 13.52, 4.16], [10.43, 9.13, 12.27], [2.95, 12.59, 6.2], [2.43, 5.36, 7.6], [0.92, 13.97, 8.63], [11.61, 1.01, 7.03], [5.85, 12.82, 6.52], [8.33, 13.66, 11.54], [5.55, 3.68, 12.88], [1.67, 5.42, 13.59], [1.76, 11.38, 10.99], [13.45, 0.08, 0.83], [5.53, 7.03, 7.06], [8.86, 4.03, 0.59]], "S": [[6.25, 8.87, 6.08], [13.93, 7.63, 7.79], [1.43, 6.89, 9.06], [12.75, 6.1, 1.29], [12.91, 0.07, 12.65], [1.85, 0.48, 6.62], [7.17, 5.65, 6.26], [1.62, 0.42, 1.26], [9.47, 13.36, 13.49], [9.19, 11.11, 3.11], [7.68, 11.69, 5.99], [6.17, 2.85, 10.95], [13.11, 1.36, 8.7], [12.95, 7.01, 4.47], [11.93, 1.54, 1.53], [8.55, 5.0, 10.24], [12.25, 1.25, 4.85], [4.3, 11.81, 7.81], [11.42, 7.22, 11.5], [5.38, 7.32, 9.23], [4.55, 13.17, 4.75], [8.26, 9.25, 12.14]], "Se": [[10.01, 4.16, 2.62], [5.38, 6.06, 12.93], [9.44, 8.06, 4.05], [8.49, 6.09, 13.63], [13.32, 11.84, 5.82], [0.84, 9.04, 11.26], [0.63, 4.18, 6.6], [1.43, 10.85, 5.36], [4.75, 2.97, 6.14], [3.74, 3.88, 8.85], [5.56, 2.74, 4.01], [6.02, 11.59, 0.74], [10.06, 2.7, 7.13], [2.88, 4.18, 1.26], [0.58, 11.64, 8.84], [2.36, 0.59, 10.39], [3.52, 9.61, 3.35], [1.56, 0.68, 3.49], [8.1, 0.43, 1.99], [5.88, 6.61, 3.08], [6.59, 8.17, 1.45], [0.47, 7.3, 0.48], [13.03, 12.1, 2.23], [6.82, 2.83, 0.73], [11.56, 10.82, 10.9], [3.18, 9.21, 13.56], [11.9, 4.74, 9.28], [3.21, 6.11, 11.89], [5.45, 11.73, 12.41], [13.56, 5.32, 3.2], [13.53, 10.68, 12.33], [10.14, 3.07, 12.64], [0.18, 3.88, 12.6], [5.97, 0.01, 12.08], [8.26, 11.78, 10.04], [3.44, 6.68, 5.97], [7.16, 11.04, 3.92], [11.28, 6.27, 5.71], [10.62, 12.84, 7.29], [11.03, 9.51, 0.51], [3.52, 2.63, 13.58], [2.14, 11.23, 0.18], [6.78, 0.74, 7.62], [9.81, 13.26, 3.07], [9.73, 8.14, 8.31], [7.32, 1.06, 4.23], [9.31, 1.32, 10.11]]}}, "density": {"method": "The volume that VASP's r²SCAN+rVV10 gave after the learned potential's quench.", "known_error": "It was about 4% under the measured density in 32 chalcogenide glasses and films.", "g_per_cm3": 4.36}, "thermal_conductivity": {"method": "Calculated by the harmonic theory of Allen and Feldman, in r²SCAN+rVV10 without spin, by our plane-wave PAW DFT code. That relaxed the cell's atoms again at its volume, to 0.003 eV/Å, and found its force constants by perturbation theory, at 420 eV and Γ. They were interpolated to 4×4×4 wavevectors. The long-ranged forces of the Born charges are left out in this cell, where the filled and empty levels at that k-point, which may be a defect's, lie within 0.5 eV, and the levels there are smeared by 0.05 eV. A mode's diffusivity sums its couplings to the others by the heat flux, and we gave that sum's delta function a Gaussian's standard deviation of 0.42 meV, which is four spacings of the lower half of the modes. The modes have Bose–Einstein statistics, and the structure is frozen at every temperature. Anharmonicity, the long free paths of sound waves, any electrons' heat and a film's interfaces are left out.", "known_error": "It usually reads low, and it failed its check on changes. For about 35 chalcogenide glasses and films at room temperature, it gave a median of about 0.75 of the measured value, and 0.6 to 1.15 for eight in ten. Most bulk selenides read about 0.7, as did Ge₂Sb₂Te₅, the best-measured film, while one laboratory's films and two Te-rich glasses mostly read high. It followed the changes among bulk Ge–Ga–Se glasses, but among like tellurides it did worse than assuming none. Other temperatures are unchecked, and many such glasses soften or crystallise below 600 K.", "cautions": ["Some of these results are doubtful; see the notes after them."], "at_300_k_w_per_m_k": 0.163, "along_x_y_and_z_at_300_k_w_per_m_k": [0.204, 0.113, 0.172], "by_temperature_w_per_m_k": {"100 K": 0.147, "150 K": 0.156, "200 K": 0.16, "250 K": 0.162, "300 K": 0.163, "400 K": 0.164, "500 K": 0.164, "600 K": 0.165}, "notes_on_the_results": {"cautions": ["In this cell, some interpolated modes away from Γ are imaginary, and are left out."]}}, "run_times": ["r²SCAN+rVV10 relaxation, perturbation theory and Allen–Feldman sums in our DFT code (101 atoms): 3,195 s on 16 vCPUs (AMD EPYC)."]}